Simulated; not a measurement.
{"formula": "HfZrO4", "space_group": "I4_1md", "property": "Raman spectrum", "method": {"name": "harmonic modes at Γ, from force constants, Born charges and Raman tensors by perturbation theory in r²SCAN, with Placzek's formula for a powder's areas at 532 nm and 300 K, off resonance", "program": "The DFT code, with our own scripts for the modes, their symmetries and their areas", "known_error": "In our tests on 40 insulators, half of 110 measured Raman lines were met within 1.4%, and nine in ten within 7%; the line of largest area was the one that is measured strongest in 8 of 10 crystals (whose spectra we took from memory), and no efficiency was set against a measured one."}, "notes": ["Strongest means of largest area. Widths aren't calculated, and a narrow line may stand taller.", "Only a few kinds of bond are examined in naming a mode's motion, so it may also stretch others.", "Stability away from Γ wasn't calculated.", "The values leave out spin–orbit coupling.", "The remaining notes are on the crystal's structure and ground state.", "The gap in r²SCAN is typically 20 to 30% too narrow, by our tests."], "values": {"lines_allowed_by_symmetry": 45, "strongest_line_cm-1": 307, "strongest_line_percent_of_area": 52, "strongest_line_efficiency_1e-9_per_cm_per_sr": 300, "total_efficiency_1e-9_per_cm_per_sr": 570, "lines": [{"frequency_cm-1": 76, "symmetry": "E", "area_percent_of_strongest": "<1", "kinetic_energy_and_motion": "O 66%, Hf 31%; stretches Hf–O"}, {"frequency_cm-1": 82, "symmetry": "E", "area_percent_of_strongest": "<1", "kinetic_energy_and_motion": "Hf 65%, O 23%"}, {"frequency_cm-1": 95, "symmetry": "B2", "area_percent_of_strongest": "<1", "kinetic_energy_and_motion": "Hf 77%, Zr 20%"}, {"frequency_cm-1": 98, "symmetry": "E", "area_percent_of_strongest": "<1", "kinetic_energy_and_motion": "Hf 67%, O 18%, Zr 16%"}, {"frequency_cm-1": 125, "symmetry": "E", "area_percent_of_strongest": 5, "kinetic_energy_and_motion": "Zr 73%, Hf 22%"}, {"frequency_cm-1": 126, "symmetry": "B1", "area_percent_of_strongest": 1, "kinetic_energy_and_motion": "Hf 76%, Zr 22%"}, {"frequency_cm-1": 130, "symmetry": "A1", "area_percent_of_strongest": "<1", "kinetic_energy_and_motion": "Hf 64%, Zr 33%"}, {"frequency_cm-1": 142, "symmetry": "E", "area_percent_of_strongest": "<1", "kinetic_energy_and_motion": "Zr 77%, Hf 16%"}, {"frequency_cm-1": 159, "symmetry": "A1", "area_percent_of_strongest": "<1", "kinetic_energy_and_motion": "Hf 55%, Zr 42%"}, {"frequency_cm-1": 170, "symmetry": "B2", "area_percent_of_strongest": "<1", "kinetic_energy_and_motion": "Zr 77%, Hf 22%"}, {"frequency_cm-1": 174, "symmetry": "E", "area_percent_of_strongest": "<1", "kinetic_energy_and_motion": "O 100%; stretches Hf–O and Zr–O"}, {"frequency_cm-1": 176, "symmetry": "B1", "area_percent_of_strongest": "<1", "kinetic_energy_and_motion": "Hf 58%, O 36%"}, {"frequency_cm-1": 230, "symmetry": "B1", "area_percent_of_strongest": 2, "kinetic_energy_and_motion": "Zr 40%, O 35%, Hf 25%"}, {"frequency_cm-1": 233, "symmetry": "E", "area_percent_of_strongest": "<1", "kinetic_energy_and_motion": "Zr 51%, Hf 24%, O 24%"}, {"frequency_cm-1": 237, "symmetry": "A1", "area_percent_of_strongest": "<1", "kinetic_energy_and_motion": "Zr 62%, O 24%"}, {"frequency_cm-1": 272, "symmetry": "E", "area_percent_of_strongest": "<1", "kinetic_energy_and_motion": "O 79%"}, {"frequency_cm-1": 276, "symmetry": "B1", "area_percent_of_strongest": 16, "kinetic_energy_and_motion": "Zr 70%, Hf 16%; stretches Zr–O"}, {"frequency_cm-1": 307, "symmetry": "A1", "area_percent_of_strongest": 100, "kinetic_energy_and_motion": "O 100%; stretches Hf–O and Zr–O"}, {"frequency_cm-1": 323, "symmetry": "B2", "area_percent_of_strongest": "<1", "kinetic_energy_and_motion": "O 100%"}, {"frequency_cm-1": 323, "symmetry": "E", "area_percent_of_strongest": "<1", "kinetic_energy_and_motion": "O 100%"}, {"frequency_cm-1": 324, "symmetry": "A1", "area_percent_of_strongest": "<1", "kinetic_energy_and_motion": "O 81%; stretches Zr–O"}, {"frequency_cm-1": 342, "symmetry": "B1", "area_percent_of_strongest": "<1", "kinetic_energy_and_motion": "O 87%"}, {"frequency_cm-1": 342, "symmetry": "E", "area_percent_of_strongest": "<1", "kinetic_energy_and_motion": "O 86%"}, {"frequency_cm-1": 344, "symmetry": "A1", "area_percent_of_strongest": "<1", "kinetic_energy_and_motion": "O 82%; stretches Hf–O"}, {"frequency_cm-1": 409, "symmetry": "B1", "area_percent_of_strongest": "<1", "kinetic_energy_and_motion": "O 46%, Zr 41%"}, {"frequency_cm-1": 444, "symmetry": "E", "area_percent_of_strongest": 18, "kinetic_energy_and_motion": "O 99%"}, {"frequency_cm-1": 448, "symmetry": "E", "area_percent_of_strongest": "<1", "kinetic_energy_and_motion": "O 94%; stretches Zr–O"}, {"frequency_cm-1": 454, "symmetry": "B1", "area_percent_of_strongest": "<1", "kinetic_energy_and_motion": "O 99%; stretches Zr–O and Hf–O"}, {"frequency_cm-1": 454, "symmetry": "A1", "area_percent_of_strongest": "<1", "kinetic_energy_and_motion": "O 100%; stretches Zr–O and Hf–O"}, {"frequency_cm-1": 458, "symmetry": "E", "area_percent_of_strongest": "<1", "kinetic_energy_and_motion": "O 96%; stretches Hf–O"}, {"frequency_cm-1": 524, "symmetry": "A1", "area_percent_of_strongest": "<1", "kinetic_energy_and_motion": "O 91%"}, {"frequency_cm-1": 525, "symmetry": "E", "area_percent_of_strongest": "<1", "kinetic_energy_and_motion": "O 91%"}, {"frequency_cm-1": 526, "symmetry": "B1", "area_percent_of_strongest": "<1", "kinetic_energy_and_motion": "O 89%"}, {"frequency_cm-1": 552, "symmetry": "B2", "area_percent_of_strongest": "<1", "kinetic_energy_and_motion": "O 100%; stretches Zr–O and Hf–O"}, {"frequency_cm-1": 553, "symmetry": "A1", "area_percent_of_strongest": "<1", "kinetic_energy_and_motion": "O 99%; stretches Hf–O and Zr–O"}, {"frequency_cm-1": 575, "symmetry": "E", "area_percent_of_strongest": 2, "kinetic_energy_and_motion": "O 97%; stretches Zr–O and Hf–O"}, {"frequency_cm-1": 576, "symmetry": "B2", "area_percent_of_strongest": "<1", "kinetic_energy_and_motion": "O 97%; stretches Hf–O and Zr–O"}, {"frequency_cm-1": 595, "symmetry": "E", "area_percent_of_strongest": "<1", "kinetic_energy_and_motion": "O 99%; stretches Hf–O and Zr–O"}, {"frequency_cm-1": 600, "symmetry": "B1", "area_percent_of_strongest": 7, "kinetic_energy_and_motion": "O 93%; stretches Hf–O and Zr–O"}, {"frequency_cm-1": 654, "symmetry": "B1", "area_percent_of_strongest": "<1", "kinetic_energy_and_motion": "O 100%; stretches Zr–O and Hf–O"}, {"frequency_cm-1": 661, "symmetry": "E", "area_percent_of_strongest": 34, "kinetic_energy_and_motion": "O 99%; stretches Hf–O and Zr–O"}, {"frequency_cm-1": 686, "symmetry": "A1", "area_percent_of_strongest": 3, "kinetic_energy_and_motion": "O 99%; stretches Hf–O and Zr–O"}, {"frequency_cm-1": 686, "symmetry": "E", "area_percent_of_strongest": "<1", "kinetic_energy_and_motion": "O 99%; stretches Zr–O and Hf–O"}, {"frequency_cm-1": 687, "symmetry": "B1", "area_percent_of_strongest": "<1", "kinetic_energy_and_motion": "O 99%; stretches Hf–O and Zr–O"}, {"frequency_cm-1": 724, "symmetry": "E", "area_percent_of_strongest": "<1", "kinetic_energy_and_motion": "O 100%; stretches Hf–O"}], "optical_modes_by_where_symmetry_allows_them": {"Raman": "11B1 + 5B2", "Raman and infrared": "10A1 + 19E", "neither Raman nor infrared": "5A2"}, "mean_electronic_permittivity": 4.9}, "structure": {"cell": {"a": 7.178, "c": 10.43}, "sites": [["Hf", "8b", 0, 0.2498, 0], ["Zr", "8b", 0, 0.2502, 0.501], ["O", "4a", 0, 0, 0.1514], ["O", "4a", 0, 0, 0.4016], ["O", "4a", 0, 0, 0.6531], ["O", "4a", 0, 0, 0.9029], ["O", "16c", 0.2482, 0.2489, 0.8488]], "relaxed_in": "r²SCAN", "starting_structure": "a calculated one from the Alexandria database"}, "ground_state": {"method": "r²SCAN", "program": "dft", "energy_above_hull_meV_per_atom": 37, "magnetic_order": "none"}, "notes_on_the_results": {"notes": ["In the vibration at 307 cm⁻¹, with the largest move of an atom taken as 0.1 Å, the first-order changes of length include −0.05 to +0.07 Å for Hf–O (2.06 to 2.40 Å long, and changing most at 2.38) and −0.05 to +0.07 Å for Zr–O (2.07 to 2.41 Å long, and changing most at 2.40).", "For the three strongest lines, the sites with at least 15% of the kinetic energy are: O5 (51%) in the A1 line at 307 cm⁻¹; O5 (48%) and O3 (20%) in the E line at 661 cm⁻¹; O5 (49%) in the E line at 444 cm⁻¹. An element's sites are numbered in the structure's order.", "Polar modes are given at their transverse frequencies, with only the Raman area that is scattered within about 15 cm⁻¹ of those. Their longitudinal and oblique waves scatter at other frequencies, up to 735 cm⁻¹, and are left out of the lines, the total and the shares."]}, "run_times": {"this_property": ["r²SCAN DFPT Γ-point phonons, permittivity and Born charges with their ground state (24 atoms, 75 k-points, further k-points of its own for the field's response): 1.8 min on 16 vCPUs (AMD EPYC).", "r²SCAN DFPT Raman tensors and χ⁽²⁾ with their ground state (24 atoms, 3×3×3 k-mesh, further k-points of its own for the field's response): 77 s on 16 vCPUs (Intel Xeon).", "Together these used 49 vCPU-minutes."]}}